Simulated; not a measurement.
{"formula": "Sc5ZrPt4", "space_group": "P4/mmm", "property": "relaxed structure and formation energy", "method": {"name": "r²SCAN", "program": "our DFT code", "known_error": "On alloys and other crystals with few anions or none in our tests, it missed measured formation enthalpies by 0.05 eV per atom and volumes by 1.5% on average. Its competing phases and elements may have used any of our builds. Put on one zero, their energies agreed within 0.13 meV per atom in nine of ten, but about one magnetic run in fifty ended in another state."}, "notes": ["A learned potential took the relaxation's first steps, and DFT finished it. No distortion of lower symmetry was looked for, except any that an order of spins or orbitals brings, so the crystal may be unstable against one.", "The values with spin–orbit coupling rest on a further run, with no atom moved. All the others leave it out. In our tests on six compounds, our DFT code and VASP differed by 0.01 eV per atom on average in the coupling's effect on the formation energy.", "The hull is built from a list of measured and predicted phases of these elements, in the same method. Most of those were relaxed by a learned potential and then loosely by DFT, which in a few left the potential's cell as it was.", "In our tests the cohesive energies of 22 transition metals missed by 0.4 eV per atom on average, and a compound carries its elements' errors in proportion.", "The states at the Fermi level are averaged over about 0.1 eV.", "A label such as Sc1 counts that element's sites, in the structure's order.", "The formation energy is relative to hcp Sc (ferromagnetic in r²SCAN, unlike the real metal; the moments lower that metal by about 40 meV per Sc atom), ω-Zr (lower in r²SCAN than its usual form) and fcc Pt.", "Our list of phases has no other structure of this formula, so none was compared.", "This is the lowest state found from eight collinear starts."], "structure": {"cell": {"a": 3.288, "c": 17.484}, "sites": [["Sc", "1a", 0, 0, 0], ["Sc", "2g", 0, 0, 0.1881], ["Sc", "2g", 0, 0, 0.3732], ["Zr", "1d", 0.5, 0.5, 0.5], ["Pt", "2h", 0.5, 0.5, 0.0946], ["Pt", "2h", 0.5, 0.5, 0.2812]], "relaxed_in": "r²SCAN", "before_relaxation": {"source": "a calculated one from the Alexandria database", "space_group": "P4/mmm", "cell": {"a": 3.274, "c": 17.756}, "sites": [["Sc", "1a", 0, 0, 0], ["Sc", "2g", 0, 0, 0.1899], ["Sc", "2g", 0, 0, 0.3764], ["Zr", "1d", 0.5, 0.5, 0.5], ["Pt", "2h", 0.5, 0.5, 0.0953], ["Pt", "2h", 0.5, 0.5, 0.2827]]}}, "values": {"formation_energy_eV_per_atom": -1.042, "energy_above_hull_meV_per_atom": 94, "cohesive_energy_eV_per_atom": 5.9, "band_gap_eV": 0.0, "states_at_fermi_level_per_eV_per_atom": 0.64, "unenhanced_sommerfeld_coefficient_mJ_per_K2_per_mol_of_atoms": 1.5, "density_g_per_cm3": 9.63, "volume_Å3_per_atom": 18.9, "magnetic_order": "none", "formation_energy_with_spin_orbit_eV_per_atom": -1.021, "band_gap_with_spin_orbit_eV": 0.0, "states_at_fermi_level_with_spin_orbit_per_eV_per_atom": 0.6, "dimensions_of_bonding": 3, "is_polar": false, "nearest_neighbours_Å": {"Sc–Pt": 2.83, "Sc–Zr": 3.21}, "neighbours": {"Sc1": "8 Pt at 2.85 Å and 6 Sc at 3.29 Å", "Sc2": "8 Pt at 2.84 Å and 6 Sc (1 at 3.24 and 5 at 3.29 Å)", "Sc3": "4 Pt at 2.83 Å, 4 Zr at 3.21 Å and 5 Sc (1 at 3.24 and 4 at 3.29 Å)", "Zr": "8 Sc at 3.21 Å and 4 Zr at 3.29 Å [cuboctahedron]", "Pt1": "8 Sc (4 at 2.84 and 4 at 2.85 Å) and 6 Pt (1 at 3.26, 4 at 3.29 and 1 at 3.31 Å)", "Pt2": "8 Sc (4 at 2.83 and 4 at 2.84 Å) and 5 Pt (1 at 3.26 and 4 at 3.29 Å)"}, "shortest_distances_of_other_pairs_Å": {"Zr–Pt": 3.83}, "lowest_mixture_of_other_formulas": [{"formula": "Sc3Pt2", "space_group": "P-3m1", "share_of_atoms": 0.5, "formation_energy_eV_per_atom": -1.157, "structure_is_from": "OQMD"}, {"formula": "ScZrPt", "space_group": "Pnma", "share_of_atoms": 0.3, "formation_energy_eV_per_atom": -0.979, "structure_is_from": "our own calculations"}, {"formula": "ScPt", "space_group": "Cmcm", "share_of_atoms": 0.2, "formation_energy_eV_per_atom": -1.32, "structure_is_from": "OQMD"}], "energy_above_that_mixture_meV_per_atom": 94}, "notes_on_the_results": {"notes": ["The ScPt in the mixture lies 15 meV per atom below a measured form, which is in space group Pm-3m (COD 1523662)."]}, "run_times": {"relaxation_and_ground_state": ["The learned potential PET-MAD, first guess at the structure, which DFT may not use (10 atoms): 11 s on 4 vCPUs (Intel Xeon).", "Our DFT code, r²SCAN single point, 11 runs: from 11 s (10 atoms, 162 k-points, light settings) to 77 s (20 atoms, 81 k-points, spin-polarised, light settings) on 4 vCPUs (Intel Xeon), summing to 4.6 min.", "Our DFT code, r²SCAN single point, 6 runs (20 atoms, spin-polarised): from 19 s (100 k-points, light settings) to 76 s (256 k-points) on 16 vCPUs, summing to 3.7 min.", "Our DFT code, r²SCAN relaxation (10 atoms, 256 k-points, 4 steps): 10 s on 16 vCPUs (Intel Xeon).", "Our DFT code, r²SCAN single point with band energies (10 atoms, 288 k-points, bands at 141 k-points): 7 s on 16 vCPUs (AMD EPYC).", "Our DFT code, r²SCAN single point with density of states (10 atoms, 98 k-points, 784-point k-mesh for the density of states): 18 s on 4 vCPUs (Intel Xeon).", "Our DFT code, r²SCAN+SOC single point with density of states (10 atoms, 98 k-points, 784-point k-mesh for the density of states): 14 s on 16 vCPUs (AMD EPYC).", "Together these used 88 vCPU-minutes."]}}